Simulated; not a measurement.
{"formula": "MgZrN2", "space_group": "R-3m", "property": "point defect", "of": {"defect": "Ni on Zr's site"}, "method": {"name": "r²SCAN supercell at one k-point, searched from several starting structures in PBEsol, corrected for its size, and set against HSE06's band edges", "program": "VASP 6.6.1, with our DFT code for the band edges and the permittivity, and pydefect 0.10.1 for the correction", "known_error": "Twenty-nine levels of Ti to Cu, nearly all in tetrahedral semiconductors, were 0.2 eV from measured ones on average, but both in gaps of over 3.5 eV were 0.8 too high; formation energies were 0.5 eV off for Schottky and Frenkel pairs, nearly all in halides, and a like calculation of neutral oxygen vacancies was 0.8 eV off."}, "notes": ["Charges from 0 to −4 were calculated, in a supercell of 60 atoms whose images lie 9.6 Å apart. There, at one mean-value k-point, away from Γ, VASP relaxed 23 defect structures with PBEsol, and then, with r²SCAN, the best at each charge that the defect held. A relaxation stops, often at its first step in the second functional, once it is predicted to gain under 4 meV more in the first or 8 meV in the second, and that gain is counted. One that runs out of steps may have up to 50 meV left. The size correction (after Kumagai and Oba) uses a static permittivity of 24 to 62 by axis.", "N₂ is taken as no richer than at 1000 K and 1 bar, and all else is at 0 K.", "The remaining notes are on the crystal's structure and ground state.", "The gap in r²SCAN is typically 20 to 30% too narrow, by our tests."], "caution": "Some of these results are doubtful; see the notes after them.", "values": {"host_band_gap_eV": 2.04, "stable_charges": [0, -1, -2], "further_charges_may_be_stable": true, "transition_levels": [{"charges": "0/-1", "above_valence_band_eV": 0.92, "below_conduction_band_eV": 1.12}, {"charges": "-1/-2", "above_valence_band_eV": 0.95, "below_conduction_band_eV": 1.09}], "formation_energy_with_fermi_level_at_valence_band_top_eV": {"0": 3.58, "-1": 4.49, "-2": 5.44, "-3": 8.46}, "formation_energy_with_fermi_level_in_mid_gap_eV": 3.4, "growth_for_these_energies": {"favours_the_defect": "most", "chemical_potentials_from_elements_at_0_K_eV": {"Ni": 0.0, "Zr": -3.48}, "in_equilibrium_with": ["N₂ gas at 1000 K and 1 bar", "elemental Ni", "solid Mg₃N₂ from the Materials Project"]}, "unpaired_electrons": {"0": 0, "-1": 1, "-2": 2}, "capture_of_a_carrier": {"charge_before": -1, "captures": "electron", "zero_phonon_line_eV": 1.09, "relaxation_energy_eV": 0.66, "mean_phonon_energy_meV": 58, "huang_rhys_factor": 11.4, "classical_barrier_to_nonradiative_capture_eV": 0.07, "emission_peak_if_radiative_eV": null, "emission_width_at_300_K_eV": null}}, "structure": {"cell": {"a": 3.214, "c": 15.383}, "sites": [["Mg", "3a", 0, 0, 0], ["Zr", "3b", 0, 0, 0.5], ["N", "6c", 0, 0, 0.2461]], "relaxed_in": "r²SCAN", "starting_structure": "a calculated one from the Alexandria database"}, "ground_state": {"method": "r²SCAN", "program": "our DFT code", "energy_above_hull_meV_per_atom": 11, "magnetic_order": "none"}, "notes_on_the_results": {"notes": ["Aligned by the mean electrostatic potential, HSE06's valence-band top lies 0.51 eV below r²SCAN's, and its conduction-band bottom 0.08 eV above r²SCAN's, whose gap is 1.45 eV with the supercell's settings. Unless it is said below, a deep level stays put while those edges move, so its depth changes by that edge's shift.", "At a charge of −2, with two unpaired electrons and 78% of the atoms' spin on one Ni, it has 6 N at 2.28 Å, where Zr had 6 N at 2.22 Å. At a charge of −1, with one unpaired electron and 75% of the atoms' spin on one Ni, it has 6 N at 2.11 to 2.30 Å, where Zr had 6 N at 2.22 Å. At a charge of 0, it has 6 N at 2.13 Å, where Zr had 6 N at 2.22 Å.", "At a charge of −1 the defect can capture an electron from the conduction-band bottom, which frees 1.09 eV. The atoms then move, by 1.3 amu^½ Å in mass-weighted distance, and give 0.66 eV to phonons, so the emission peaks at 0.43 eV. Of that relaxation, 0.24 eV is the correction for the cell's size, mostly for the ions' polarisation beyond it. The motion and its forces are only those within the cell. By the forces that set off that motion, the phonons' mean energy is 58 meV, and so the Huang–Rhys factor is 11. That makes the band 0.46 eV wide at half its height in the cold, and 0.51 eV at 300 K. The two states' parabolas cross 0.07 eV up, which is the classical barrier to capture without light. Any error in HSE06's gap passes into these energies. Stiff modes rule the phonons' mean energy, so the Huang–Rhys factor is a lower bound. This isn't the light of a transition within Ni's own d or f shells, which wasn't calculated. By these energies so much of what the capture frees goes to phonons that it would hardly give light, so its peak and width are only for information. In our tests in GaN, this method's emission peaks were 0.15 to 0.9 eV too low.", "Where Ni has a partly filled d or f shell, its levels are less sure, since r²SCAN misplaces such a shell. No run was made at a positive charge, since the search stops where PBEsol shows no level of the defect's own for more holes, so such a state isn't ruled out.", "With the Fermi level at the valence-band top, the formation energy is 11.37 eV at a charge of −4. By these runs that charge is never stable, and in a larger cell the defect may not keep it.", "The charge −1 is stable by only 0.02 eV, which is within this method's error, so it may not be stable at all. Only the nearest neighbours are listed, so longer bonds may be left out.", "The remaining notes are on the crystal's structure and ground state.", "The crystal lies 11 meV per atom above another structure of this formula, one from the Materials Project in space group I4_1/amd."]}, "run_times": {"this_property": ["Our DFT code, r²SCAN single point (4 atoms, 196 k-points): 5 s on 4 vCPUs (AMD EPYC).", "Our DFT code, HSE06 single point with band energies (4 atoms, 432 k-points, bands at 2 k-points): 21 s on 16 vCPUs (AMD EPYC).", "Our DFT code, r²SCAN single point with band energies (4 atoms, 500 k-points, bands at 4 k-points): 5 s on 4 vCPUs (AMD EPYC).", "Our DFT code, r²SCAN DFPT Γ-point phonons, permittivity and Born charges with their ground state (4 atoms, 338 k-points, further k-points of its own for the field's response): 26 s on 4 vCPUs (AMD EPYC).", "pydefect, finite-size charge corrections, 25 runs: 2 to 3 s each on 4 vCPUs (Intel Xeon), summing to 51 s.", "Its runs, timed or not, include those on the perfect crystal, and any on an element, but not those behind its hull of competing phases."]}}